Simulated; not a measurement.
{"formula": "VGe2", "space_group": "P6_222", "property": "core-level shift in X-ray photoemission", "of": {"line": "V 2p", "reference": "vanadium, in space group 229"}, "method": {"name": "r²SCAN without spin–orbit coupling, with a core electron lifted to the Fermi level on one atom in a supercell of 54 atoms, and the valence electrons relaxed (ΔSCF). Our own script subtracts the reference crystal's result", "program": "VASP 6.6.1", "known_error": "Our only tests on magnets were ten lines of Fe, Co, Ni, NiO, Co₃Sn₂S₂, CuBi₂O₄ and VN (to which r²SCAN gives moments), of which divalent Cu's lay 1.5 eV below the measured one, and the others from 0.7 below to 0.4 above, while in ionic oxides without moments most lines were about 1 eV too high."}, "notes": ["A positive shift is a higher binding energy than the reference's. The initial-state part is from the level's depth in the ground state, and the screening part is positive where the hole is screened less well than in the reference. Satellites, vibrations and surfaces are left out.", "The level's depth is from the crystal's own cell, and the screening part from two runs of the supercell with the same settings, with the hole and without. There the hole's atom is a species of its own, and the others may have softer PAW files.", "The reference was calculated at its measured structure."], "caution": "Some of these results are doubtful; see the notes after them.", "structure": {"cell": {"a": 4.775, "c": 6.582}, "sites": [["V", "3c", 0.5, 0, 0], ["Ge", "6i", 0.1662, 0.3324, 0]], "relaxed_in": "r²SCAN", "starting_structure": "a calculated one from the Materials Project"}, "values": {"binding_energy_shift_eV": null, "counted_from": "the Fermi level", "reference_counted_from": "the Fermi level"}, "ground_state": {"method": "r²SCAN", "program": "our DFT code", "energy_above_hull_meV_per_atom": 95, "magnetic_order": "ferromagnetic"}, "notes_on_the_results": {"notes": ["With the hole, its atom's moment went from 0.3 to 2.4 μB, which is more than an electron that screens it could do. The electrons have probably ended in another spin state, so these numbers aren't counted as this crystal's values.", "These are the figures that aren't counted. V: 512.32 eV, which is 0.22 higher than in vanadium: +0.64 from the level's depth in the ground state, and −0.43 from the screening of the hole.", "The spins were started in the crystal's ferromagnetic order. The reference, vanadium, is calculated with no moments allowed, so any shift includes what the moments themselves do. The calculated moment on V, if it is real, would split the line into a multiplet. That is left out, since the level is averaged over both spins, so a spectrum's tallest peak may lie elsewhere. With the hole, the moments of other atoms changed markedly, which they may have no time to do in photoemission, so the energy may be too low.", "The remaining notes are on the crystal's structure and ground state.", "Learned potentials relaxed some other structures of this formula and put them higher, and DFT didn't calculate them, so one may still be lower.", "DFT often gives a metal weak moments that the real one lacks, so this one's may not be real."]}, "run_times": {"this_property": ["VASP, r²SCAN ground state with its core levels, 2 runs: 14 s (1 atom, 25×25×25 k-mesh) and 3.9 min (9 atoms, 968 k-points, spin-polarised) on 16 vCPUs.", "VASP, r²SCAN ΔSCF core-level binding energy from a ground state and a core-hole run, 2 runs: 2.9 min (27 atoms, 4×4×4 k-mesh) and 62 min (54 atoms, 48 k-points, spin-polarised) on 16 vCPUs (AMD EPYC).", "Together these used 18 vCPU-hours.", "Its runs, timed or not, include those on its reference."]}}